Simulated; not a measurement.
{"formula": "LaIrGe", "space_group": "P6_3/mmc", "property": "orbital make-up of the electronic states", "method": {"name": "r²SCAN, with Löwdin's projections of the states", "program": "our DFT code", "known_error": "In our tests on 61 crystals, our DFT code and VASP agreed within 0.05 eV on a centre and 1 point on a share nine times in ten, but another choice of orbitals often changes a share by 10 to 60% of itself, and typically moves a centre by 0.1 eV, or by 0.3 for an early metal's d and 0.7 for a metal's p."}, "notes": ["Our DFT code projects the states on free atoms' orbitals, made orthogonal by Löwdin's method, and our own script averages over energy, so counts and shares are approximate.", "A shell's centre is the mean energy of the middle 80% of its filled states, over all its element's atoms, and its marks are the means around their 10% and 90% points. Its count includes its share of the bonds, so a formally empty shell has one too.", "Energies are from the Fermi level, and states are counted down to −12 eV, or −17 for La 5d, Ge 4s and Ge 4p. A shell may have gaps between its marks, so its centre is a mean and needn't be a level. Weight in a distant band can pull a mark far out, and the centre too.", "Densities of states are of both spins, and are converged to about 5%, except beside narrow peaks and in dips. Those at the Fermi level are averaged over about 0.1 eV, so beside a steep edge they take in its tail.", "The rest of the states lies in shells that aren't named, such as most elements' outer s, or in no orbital, as between the atoms. Most metals' empty p shells aren't projected on, so their neighbours' counts and shares take in part of that weight.", "The d shell of La is wide enough to take in part of the neighbours' states, so its weight in the filled states and at the Fermi level can be too high.", "The f shell of La is empty in the free atom, so its count is mixed in from other states, and its weight in the filled states and at the Fermi level depends much on the projection.", "These states are calculated without spin–orbit coupling, which would split Ir 5d."], "caution": "The crystal's structure or ground state is in some doubt; see the notes after the results.", "structure": {"cell": {"a": 4.258, "c": 8.607}, "sites": [["La", "2a", 0, 0, 0], ["Ir", "2c", "1/3", "2/3", 0.25], ["Ge", "2d", "1/3", "2/3", 0.75]], "relaxed_in": "r²SCAN", "starting_structure": "a calculated one from the Alexandria database"}, "values": {"filled_shells": {"La 5d": {"electrons_per_atom": 2.0, "centre_eV": -2.63, "lower_mark_eV": -7.2, "upper_mark_eV": -0.4}, "La 4f": {"electrons_per_atom": 0.2, "centre_eV": -1.82, "lower_mark_eV": -4.5, "upper_mark_eV": -0.2}, "Ir 5d": {"electrons_per_atom": 8.1, "centre_eV": -2.71, "lower_mark_eV": -4.3, "upper_mark_eV": -1.2}, "Ge 4s": {"electrons_per_atom": 1.4, "centre_eV": -9.12, "lower_mark_eV": -9.7, "upper_mark_eV": -5.0}, "Ge 4p": {"electrons_per_atom": 2.8, "centre_eV": -3.19, "lower_mark_eV": -5.0, "upper_mark_eV": -0.5}}, "states_at_the_fermi_level_per_eV_per_atom": 0.72, "mean_states_per_eV_per_atom_in_ranges_from_the_fermi_level": {"−1.5 to 0 eV": 0.6, "−0.3 to 0 eV": 0.64, "0 to 0.3 eV": 0.92, "0 to 1.5 eV": 0.7}, "shares_at_the_fermi_level_percent": {"Ir 5d": 30, "La 5d": 29, "Ge 4p": 28, "La 4f": 5, "Ge 4s": 2, "the rest": 7}, "states_at_the_fermi_level_per_eV_per_atom_of_its_element": {"La 5d": 0.62, "La 4f": 0.11, "Ir 5d": 0.64, "Ge 4s": 0.034, "Ge 4p": 0.6}}, "ground_state": {"method": "r²SCAN", "program": "our DFT code", "energy_above_hull_meV_per_atom": 33, "magnetic_order": "none"}, "notes_on_the_results": {"notes": ["Within 1.5 eV of the Fermi level the density of states, per eV and atom and averaged over about 0.1 eV, is highest (1.04) at +0.25 eV. It stays above half of that from −0.93 to +1.08 eV. Within 1.5 eV of the Fermi level it is lowest (0.43) at +1.35 eV.", "The remaining notes are on the crystal's structure and ground state.", "The crystal lies 33 meV per atom above another structure of this formula, one built by analogy with a form of LaIrSi, in space group P2_13.", "Another structure of this formula, one from the Materials Project in space group I4_1md, lies 26 meV per atom below the crystal."]}, "run_times": {"this_property": ["Our DFT code, r²SCAN single point with density of states (6 atoms, 400 k-points, 2,592-point k-mesh for the density of states): 44 s on 4 vCPUs (Intel Xeon)."]}}